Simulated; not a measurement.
{"what": "Modifying a surface, as before an etch: added Cl, on bare Ge(111), with adatoms and rest atoms (2×2)", "coverage": "2 Cl atoms in the cell, which is 1.2 per nm², or 1/6 for each (1×1) cell of the unreconstructed face", "series": "The coverage changes, through 2, 4, 6, 8, 12, 16, 18 and 24 in the cell.", "method": "Plane-wave PAW DFT in our DFT code, with a smooth cutoff centred on 570 eV, a Γ-centred 3×3 mesh, a dipole correction, and Gaussian smearing of 0.02 eV, extrapolated to zero. Slabs and gases were relaxed in r²SCAN+rVV10. RPBE, rev-vdW-DF2 and HSE06 are single points on the r²SCAN+rVV10 structures and lattice, and of those only rev-vdW-DF2 has dispersion. The cell keeps the untreated lattice, so a modified layer can be strained. Energies have no zero-point, thermal or spin–orbit terms, and none is a barrier. Each slab's energy had a search for lower electronic states, spin-polarised ones included (a lighter one in HSE06). Each gas is the lowest of a few shapes, in each functional's own lowest spin, which needn't be the measured ground state.", "starting_surface": "Ge₇₅H₁₂, over 166.3 Å². The slab was cut from the bulk crystal, with 3 bilayers, adatoms on T4 sites and an H-capped back. The lowest bilayer and its H are held. The (2×2) pattern is a model of the real face's larger c(2×8) reconstruction.", "search": "Basin hopping with short anneals, on the learned potentials PET-MAD-XS and PET-MAD-S (1.6), which have no spin, tried 4,434 structures, with the added atoms on the surface, in its bonds and beneath it. The lowest structures on like materials were also tried here, first on a learned potential. The structure shown was missed by this coverage's own search, and made from the lowest on a material with other elements of the same groups. The surface's own atoms could move, but none was added or lost. A structure didn't count if a molecule had come off, if two like added atoms had bonded, if one lay among the held atoms, or if it stood over 6 Å above the starting top. DFT calculated 17 of them and relaxed 16, with PET-MAD-S choosing the optimiser's steps. The lowest in this cell needn't be the real surface's form, nor one that it can reach.", "known_errors": "This kind's check against measurements passed for structures, and missed for energies and levels. In r²SCAN+rVV10, 25 bond lengths of adatoms on metals, Si and Ge were off by a mean 1.3% (0.03 Å), and the commonest site was right in all 30 layers, though for I on Ni(100) the lowest structure was a rebuilt one, and not the measured overlayer. It overbound H, O, Cl and I on metals by a mean 12% of the bond to the free atom (0.41 eV in 14 cases, against a mark of 8%), and by 28% in the four with a halogen. On those 14, rev-vdW-DF2 erred by 12% and RPBE by 5%. They take the lowest calculated coverage, which can be below the measured one. In r²SCAN+rVV10, eight changes of a work function, ionisation energy or electron affinity were off by a mean 38% (0.51 eV, against a mark of 25%), and 11 of 12 measured signs were right. The largest error was 87% (2.6 eV), for O on diamond, where the search found a rebuilt layer that the real surface needn't have. No binding energy was checked on a semiconductor. Against nine measured enthalpies of reactions among main-group gases, the bare electronic energies were off by a mean 2% (0.16 eV) in r²SCAN+rVV10, 8% in RPBE, 5% in rev-vdW-DF2 and 2% in HSE06. Against four of tungsten's fluorides, which also lack spin–orbit coupling, r²SCAN+rVV10 overbound by a mean 7% (0.9 eV). Removal energies haven't been checked against measurements, and aren't etch rates. They can jump by several eV between coverages, with how well the hole heals. Of about 1,600 whose remaining atoms another calculation also reached, a fifth were over 10% lower with the rest in its lowest known form. RPBE's removal energies can be far below the others'. In one test each on Si, TiN and HfO₂, relaxing the slabs in RPBE at its own volume raised them by 1, 5 and 19% (up to 0.65 eV), which closed under a fifth of that difference. A second search, twice as hard and from another seed, ended over 0.05 eV a cell above or below the first in 3 of 78 plain overlayers, and in 33 of 76 rebuilt layers. Those 33 differed by a median 3% of the mean reaction energy (0.04 eV), and four by over 10%. On the same structures and one k-point, VASP differed from our DFT code by a mean 0.7% in both 173 reaction energies (0.01 eV) and 100 removal energies (0.03 eV). Lower structures can still have been missed. A rebuilt layer's shift of levels depends on the structure that its search ended in, which all the methods share. In 76 such layers a second search moved it by a mean 22% (0.24 eV) in r²SCAN+rVV10, and by up to 2 eV, with a change of sign. It moved 78 plain overlayers' shifts by a mean 4%, and seven of those by 0.05 to 0.5 eV.", "lowest_structure_in_r²SCAN+rVV10": "Back bonds broken in the cell: 6. Added atoms that lie beneath a neighbour: 0. Atoms other than H, N, O, S and halogens that lie over 1.2 Å from the starting places that they best match: 2 Ge (up to 4.0 Å). New bonds among the surface's own atoms: 6 Ge–Ge.", "reaction_energies_eV (negative is downhill)": [{"reaction": "1/2 Cl₂(g) → Cl(surface)", "mean_from_the_starting_surface": {"r²SCAN+rVV10": -2.27, "RPBE": -1.77, "rev-vdW-DF2": -1.99, "HSE06": -2.11}, "methods_on_its_sign": "they agree"}, {"reaction": "Cl(g) → Cl(surface)", "mean_from_the_starting_surface": {"r²SCAN+rVV10": -3.58, "RPBE": -3.06, "rev-vdW-DF2": -3.4, "HSE06": -3.41}, "methods_on_its_sign": "they agree"}, {"reaction": "HCl(g) → Cl(surface) + 1/2 H₂(g)", "mean_from_the_starting_surface": {"r²SCAN+rVV10": -1.31, "RPBE": -0.86, "rev-vdW-DF2": -1.13, "HSE06": -1.13}, "methods_on_its_sign": "they agree"}], "taking_off_an_atom": {"about": "The energy to take one atom of the surface into the gas, alone or with ligands from within 5 Å. PET-MAD-S ranked up to 12 unlike atoms that have enough within that reach, mostly with only their own and the nearest others, and DFT relaxed what the easiest of those left behind. That had no further search, so each value is an upper bound on its reaction's energy in this cell. A lone atom was taken from a modified site. Bonds and moves are net changes, since a like atom can drop into the hole. Only these products were tried.", "from_the_starting_surface": [{"leaves_as": "Ge(g)", "its_unpaired_electrons_in_r²SCAN+rVV10": 2, "energy_eV": {"r²SCAN+rVV10": 4.41, "RPBE": 3.93, "rev-vdW-DF2": 4.42, "HSE06": 4.14}, "methods_on_the_sign": "they agree", "bonds_cut": {"Ge–Ge": 4}, "atoms_tried": 5, "largest_move_of_the_rest_Å": 0.51}]}, "the_modified_layer": {"about": "All in r²SCAN+rVV10, as means over each group. For the surface's own atoms, two numbers are the values before and after the modification. Bonds are judged by distance. A back bond joins two of the starting surface's atoms, other than H and terminal groups, and counts as broken once it's 25% longer or another atom has gone into it. ICOHP (more negative for a stronger covalent bond, and not a bond energy) and the bond order ICOBI come from our DFT code's own, still provisional projection, and compare only between bonds of the same elements. Bader's charges are left out where their basins are in doubt. Löwdin's depend on the projection, and show only trends.", "added_atoms": [{"atoms": "2 Cl, bonded to 1 Ge", "height_over_those_Å": 2.2, "Bader_charge_e": -0.57, "Löwdin_charge_e": -0.27, "Cl–Ge": {"length_Å": 2.197, "ICOHP_eV": -5.86, "ICOBI": 0.84}}], "lowest_and_highest_added_atom_over_the_starting_top_Å": [0.83, 0.83], "mean_distance_to_the_nearest_like_added_atom_Å": {"Cl": 4.09}, "the_surface's_atoms": [{"atoms": "2 Ge, bonded to 1 Cl of the added atoms", "rise_Å": 0.07, "Bader_charge_e": [-0.06, 0.45], "change_of_Löwdin_charge_e": 0.28, "back_bonds_an_atom": {"before": 4.0, "kept": 3.0, "broken": 1.0}, "kept_back_bonds": {"to": "Ge", "length_Å": [2.498, 2.467], "ICOHP_eV": [-4.74, -5.11], "ICOBI": [0.844, 0.858]}}], "broken_back_bonds_in_the_cell": 6, "the_cell's_net_and_summed_absolute_moments_μB": {"after": [0.0, 1.3]}}, "levels_eV": {"about": "The edges are the highest filled and lowest empty levels on the mesh, from the vacuum over the top face. The whole slab's are often states of its untreated back, so the upper half's take only levels with a third or more of their weight above about the starting slab's middle, and can jump by 1 eV or more as a level crosses that share. They are a thin slab's, which may be surface states, and aren't the bulk's ionisation energy or electron affinity.", "edges": {"r²SCAN+rVV10": {"before": {"whole_slab": [-4.66, -4.32], "upper_half": [-4.66, -4.32]}, "after": {"whole_slab": [-4.88, -4.7], "upper_half": [-4.88, -4.7]}}, "HSE06": {"before": {"whole_slab": [-4.73, -4.1], "upper_half": [-4.73, -4.1]}, "after": {"whole_slab": [-4.94, -4.54], "upper_half": [-4.94, -4.54]}}}, "rise_of_the_vacuum_level_over_the_held_atoms'_potential": {"r²SCAN+rVV10": 0.25, "RPBE": 0.27, "rev-vdW-DF2": 0.24, "HSE06": 0.28}}, "other_structures": {"others_that_r²SCAN+rVV10_relaxed_to_within_0.01_to_0.2_eV_a_cell": 1, "some_with_other_sites_or_bonds (which needn't be the next lowest)": [{"r²SCAN+rVV10_energy_above_this_one_eV_a_cell": 0.14, "added_atoms": "1 Cl bonded to 1 Ge; 1 Cl bonded to 2 Ge. Broken bonds of the surface's own: 2."}, {"r²SCAN+rVV10_energy_above_this_one_eV_a_cell": 0.29, "added_atoms": "2 Cl bonded to 1 Ge. Broken bonds of the surface's own: 3. New ones: 3."}, {"r²SCAN+rVV10_energy_above_this_one_eV_a_cell": 0.3, "added_atoms": "2 Cl bonded to 1 Ge. Broken bonds of the surface's own: 0."}]}, "structure": {"about": "Relaxed in r²SCAN+rVV10, in Cartesian Å, and without its 60 deepest atoms.", "cell": [[13.856, 0.0, 0.0], [-6.928, 12.0, 0.0], [0.0, 0.0, 30.0]], "added": ["Cl 3.49 1.96 13.03", "Cl 3.49 6.05 13.03"], "others": ["Ge 5.79 10.03 12.49", "Ge -1.14 9.97 12.48", "Ge 9.26 4.00 12.25", "Ge 0.02 4.00 11.47", "Ge 6.86 8.21 10.92", "Ge -0.07 11.80 10.92", "Ge 3.68 10.03 10.91", "Ge -3.25 9.98 10.91", "Ge 6.83 11.89 10.91", "Ge -0.10 8.11 10.91", "Ge 3.45 2.02 10.84", "Ge 3.45 5.99 10.84", "Ge 7.08 4.00 10.84", "Ge 10.33 2.14 10.78", "Ge 10.33 5.87 10.78", "Ge -1.10 2.11 10.25", "Ge -1.10 5.90 10.25", "Ge 2.31 11.98 10.25", "Ge -4.62 8.02 10.25", "Ge -4.62 11.92 10.20", "Ge 2.31 8.08 10.20", "Ge 5.83 1.93 10.18", "Ge 5.83 6.07 10.18", "Ge 2.16 4.00 10.16", "Ge -1.13 9.96 9.67", "Ge 5.80 10.04 9.67", "Ge 9.21 4.00 9.62"]}, "run_times": ["r²SCAN+rVV10 relaxation of the starting surface in our DFT code, with other functionals' single points (87 atoms): 3,707 s on 16 vCPUs (Intel Xeon Platinum 8375C).", "r²SCAN+rVV10 relaxations of a gas in our DFT code, with other functionals' single points, 7 runs (1 to 3 atoms): 29 to 471 s each on 8 vCPUs (AMD EPYC).", "relaxations with the treatment undone, on the learned potential PET-MAD-S (1.6): 42 s on 16 vCPUs (AMD EPYC 9755).", "r²SCAN+rVV10 relaxations of the surfaces that products leave behind, in our DFT code, with other functionals' single points, 2 runs (86 to 87 atoms): 8,936 to 10,957 s each on 32 vCPUs (AMD EPYC, AMD EPYC 9755).", "HSE06 single points in our DFT code, from r²SCAN+rVV10's states, 2 runs (86 to 87 atoms): 128 to 267 s each on one H100.", "basin hopping on the learned potentials PET-MAD-XS and PET-MAD-S (1.6), 2 runs (89 atoms): 812 to 965 s each on 16 vCPUs (AMD EPYC).", "r²SCAN+rVV10 relaxations of a coverage's candidates in our DFT code, with other functionals' single points, 2 runs (89 atoms): 11,146 to 12,434 s each on 16 vCPUs (AMD EPYC, AMD EPYC 9755).", "relaxations with a learned potential, and not DFT (89 atoms): 1 s on one shared H100."]}